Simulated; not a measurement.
{"formula": "Sc6IrO12", "space_group": "R-3", "property": "band gap", "method": {"name": "HSE06, without phonons or spin–orbit coupling", "program": "dft", "known_error": "In our one test on a magnet of a 4d or 5d metal HSE06's gap was about 2 eV wider than the measured one, and in 44 magnetic insulators of 3d metals it missed by 0.7 eV on average."}, "notes": ["Whether the gap is direct is judged in the zone of the magnetic cell, which is twice as large as the crystal's primitive cell and folds its bands.", "Spin–orbit coupling, which is left out, may change this gap.", "The remaining notes are on the crystal's structure and ground state.", "The magnetic orders were compared without spin–orbit coupling, which is strong on Ir, and can change which is lowest.", "r²SCAN can choose the wrong magnetic order, or give one to a crystal that really has none."], "caution": "The crystal's structure or ground state is in some doubt; see the notes after the results.", "values": {"band_gap_eV": 2.11, "gap_type": "indirect, but nearly direct", "least_direct_gap_eV": 2.13, "band_gap_with_spin_orbit_eV": null}, "structure": {"cell": {"a": 9.237, "c": 8.721}, "sites": [["Sc", "18f", 0.0343, 0.2498, 0.64], ["Ir", "3a", 0, 0, 0], ["O", "18f", 0.0271, 0.188, 0.8815], ["O", "18f", 0.0252, 0.2177, 0.3953]], "relaxed_in": "r²SCAN", "starting_structure": "a calculated one from the Alexandria database"}, "ground_state": {"method": "r²SCAN", "program": "dft", "energy_above_hull_meV_per_atom": 4, "band_gap_eV": 0.95, "band_gap_with_spin_orbit_eV": 0.77, "magnetic_order": "antiferromagnetic"}, "notes_on_the_results": {"notes": ["HSE06 with spin–orbit coupling isn't set up here for magnets. The change that the coupling makes in r²SCAN would leave a gap of 1.94 eV, but what it does to this partly filled shell there needn't hold in HSE06.", "The remaining notes are on the crystal's structure and ground state.", "The ground state's band edges weren't searched for again with spin–orbit coupling, so its gap with that may be too wide."]}, "run_times": {"this_property": ["HSE06 single point with band energies (38 atoms, 18 k-points, bands at 8 k-points, spin-polarised): 17 min on 16 vCPUs (Intel Xeon)."]}}